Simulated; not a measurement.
{"formula": "SrU2S5", "space_group": "P2_1/c", "property": "orbital make-up of the electronic states", "method": {"name": "r²SCAN, with Löwdin's projections of the states", "program": "our DFT code", "known_error": "In our tests on 61 crystals, our DFT code and VASP agreed within 0.05 eV on a centre and 1 point on a share nine times in ten, but another choice of orbitals often changes a share by 10 to 60% of itself, and typically moves a centre by 0.1 eV, or by 0.3 for an early metal's d and 0.7 for a metal's p."}, "notes": ["Our DFT code projects the states on free atoms' orbitals, made orthogonal by Löwdin's method, and our own script averages over energy, so counts and shares are approximate.", "A shell's centre is the mean energy of the middle 80% of its filled states, over all its element's atoms, and its marks are the means around their 10% and 90% points. Its count includes its share of the bonds, so a formally empty shell has one too.", "Energies are from the valence-band top, and states are counted down to −12 eV, or −17 for U 6d and S 3p. A shell may have gaps between its marks, so its centre is a mean and needn't be a level. Weight in a distant band can pull a mark far out, and the centre too.", "In reality the 5f states of U are much changed by spin–orbit coupling and by correlation, which are left out, so their figures are only a rough guide.", "The shares of the highest filled and the lowest empty state are means over any states that are degenerate with them. Those within 0.3 eV can differ, since a flatter band nearby can outweigh that state.", "The rest of the states lies in shells that aren't named, such as most elements' outer s, or in no orbital, as between the atoms. Most metals' empty p shells aren't projected on, so their neighbours' counts and shares take in part of that weight.", "The empty d shell of Sr is projected on for the shares, and not for the counts.", "The d shells of Sr and U are wide enough to take in part of the neighbours' states, so their weight in the filled states can be too high.", "The remaining notes are on the crystal's structure and ground state.", "A partly filled 5f shell has several states in r²SCAN, and a calculation can end in one that is up to 0.1 eV per atom above the lowest, with another gap and another ranking of the magnetic orders.", "The ground state's moments on uranium are the spins alone, without the orbital moments that spin–orbit coupling brings. The real moments on uranium, and their order, may be quite different, or they may vanish.", "r²SCAN puts the filled 5f levels of uranium too high and the empty ones too low, so the real gap may be much wider than r²SCAN's.", "The ground state's band edges weren't searched for again with spin–orbit coupling, so its gap with that may be too wide. The ground state's two gaps alone don't show whether spin–orbit coupling has inverted the bands.", "r²SCAN can choose the wrong magnetic order, or give one to a crystal that really has none."], "values": {"filled_shells": {"U 6d": {"electrons_per_atom": 2.3, "centre_eV": null, "lower_mark_eV": null, "upper_mark_eV": -2.2}, "U 5f": {"electrons_per_atom": 2.9, "centre_eV": -0.98, "lower_mark_eV": -2.9, "upper_mark_eV": -0.2}, "S 3p": {"electrons_per_atom": 4.6, "centre_eV": -3.0, "lower_mark_eV": -4.6, "upper_mark_eV": -1.6}}, "shares_within_0.3_eV_of_the_valence_band_top_percent": {"U 5f": 85, "S 3p": 10, "U 6d": 2, "Sr 4d": 1, "the rest": 1}, "shares_within_0.3_eV_of_the_conduction_band_bottom_percent": {"U 5f": 88, "S 3p": 6, "U 6d": 4, "Sr 4d": 1, "the rest": 1}, "shares_of_the_highest_filled_state_percent": {"U 5f": 84, "S 3p": 10, "U 6d": 4, "the rest": 2}, "shares_of_the_lowest_empty_state_percent": {"U 5f": 92, "U 6d": 3, "S 3p": 3, "Sr 4d": 1, "the rest": 1}, "other_spins_edge_below_the_valence_band_top_eV": 0.9, "other_spins_edge_above_the_conduction_band_bottom_eV": 0.84, "top_and_bottom_have_opposite_spins": false}, "structure": {"cell": {"a": 8.287, "b": 7.511, "c": 11.816, "beta": 90.37}, "sites": [["Sr", "4e", 0.007, 0.0435, 0.3282], ["U", "4e", 0.2505, 0.5676, 0.4925], ["U", "4e", 0.4979, 0.5179, 0.1783], ["S", "4e", 0.0375, 0.1746, 0.0808], ["S", "4e", 0.2667, 0.692, 0.7154], ["S", "4e", 0.2749, 0.1641, 0.8117], ["S", "4e", 0.2836, 0.5448, 0.9984], ["S", "4e", 0.4594, 0.1584, 0.1004]], "relaxed_in": "r²SCAN", "starting_structure": "a calculated one from the Materials Project"}, "ground_state": {"method": "r²SCAN", "program": "our DFT code", "energy_above_hull_meV_per_atom": 0, "magnetic_order": "ferromagnetic"}, "notes_on_the_results": {"notes": ["Part of U 6d lies far down, among the s bands, which pull its lower mark down to −12.7 eV, and can pull its centre too, which comes out at −5.13 eV, so neither is given as a value."]}, "run_times": {"this_property": ["Our DFT code, r²SCAN single point with density of states, with its SCF unconverged, 2 runs (32 atoms, 48 k-points, 280-point k-mesh for the density of states, spin-polarised): 6.7 to 7.5 min each on 16 vCPUs (AMD EPYC).", "Our DFT code, r²SCAN single point with density of states, 2 runs (32 atoms, 48 k-points, 280-point k-mesh for the density of states, spin-polarised): 9.0 to 9.2 min each on 32 vCPUs (AMD EPYC).", "Together these used 14 vCPU-hours.", "Of these, the runs added for the analysis of the shells (methods run: r²SCAN) used 6.9 vCPU-hours.", "Of these, the runs added for the analysis of the band edges (methods run: r²SCAN) used 6.6 vCPU-hours.", "A calculation may also rest on runs that weren't added for it."]}}